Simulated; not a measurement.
{"formula": "ZrTi7N8", "space_group": "Fm-3m", "property": "pair of antisites", "of": {"defect": "Ti and Zr on each other's sites", "charge": 0}, "method": {"name": "r²SCAN supercell, relaxed in a fixed cell", "program": "dft", "known_error": "It wasn't checked against measurement; in seven tests a larger cell changed it by up to 0.34 eV, and may change it by more where the two atoms aren't neighbours or leave their sites."}, "notes": ["Two nearby atoms of unlike elements, from among Ti and Zr, were exchanged in a supercell of 96 atoms that repeats every 10.5 Å, and all atoms were relaxed in the fixed cell.", "An element's sites are numbered in the order in which the structure lists them."], "values": {"energy_to_exchange_two_nearby_atoms_eV": -0.15}, "structure": {"cell": {"a": 8.569}, "sites": [["Zr", "4a", 0, 0, 0], ["Ti", "4b", 0.5, 0.5, 0.5], ["Ti", "24d", 0, 0.25, 0.25], ["N", "8c", 0.25, 0.25, 0.25], ["N", "24e", 0.2561, 0, 0]], "relaxed_in": "r²SCAN", "starting_structure": "an ordered model of a disordered alloy, made by putting other elements into a structure from the Materials Project or the Crystallography Open Database and relaxing it with the learned potential PET-OMat"}, "ground_state": {"method": "r²SCAN", "program": "dft", "energy_above_hull_meV_per_atom": 33, "magnetic_order": "none"}, "notes_on_the_results": {"notes": ["The cheapest pair is Ti2–Zr (3.03 Å), whose exchange takes −0.15 eV. Since that is below zero, the crystal is lower with some atoms exchanged than in this order.", "The mean distance to the atoms that were nearest to each site goes from 2.14 to 2.20 Å with Zr on Ti2's site (6 N) and from 2.19 to 2.13 Å with Ti on Zr's site (6 N).", "A learned potential (PET-OMat) gave DFT its first guesses, and found no other low minimum by pushing the atoms around this pair, leaving aside any in which it goes back. Also relaxed: Ti1–Zr (4.28 Å), 0.31 eV higher. That comparison is only on the relaxation's coarser k-points."]}, "run_times": {"this_property": ["The learned potential PET-OMat, relaxations of a supercell with an antisite pair (96 atoms, 2 defect positions): 29 s on 16 vCPUs (AMD EPYC).", "r²SCAN relaxation in a fixed cell, 3 runs (96 atoms, 3×3×3 k-mesh): from 73 s (3 steps) to 2.6 min (4 steps) on 16 vCPUs (AMD EPYC), summing to 5.2 min.", "r²SCAN single point, 5 runs (96 atoms): from 2.3 min (3×3×3 k-mesh, spin-polarised) to 6.0 min (180 k-points) on 16 vCPUs (AMD EPYC), summing to 17 min.", "r²SCAN single point, 2 runs (16 atoms): 20 s (162 k-points) and 2.0 min (1,080 k-points) on 4 vCPUs.", "Together these used 6.1 vCPU-hours.", "Its runs, timed or not, include those on the perfect crystal."]}}